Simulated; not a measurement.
{"formula": "CsLiUF8", "space_group": "I-4", "property": "spin–orbit splittings at the band edges", "method": {"name": "r²SCAN with spin–orbit coupling", "program": "dft", "known_error": "In our tests on 11 semiconductors with no atom heavier than tellurium, r²SCAN's split-off energies were typically 5% under the measured ones (in Carrier and Wei, arXiv:cond-mat/0403409), while its gaps are usually too narrow, and its spin splittings have had only one test against measurement (Sakano et al., arXiv:1205.3005)."}, "notes": ["The bands, and so the gap, were made self-consistent with spin–orbit coupling, with no atom moved.", "Coordinates of k are in the reciprocal axes of the conventional cell.", "The remaining notes are on the crystal's structure and ground state.", "In our tests against measurement, r²SCAN bound uranium's fluorides and chlorides too strongly, by 0.06 to 0.24 eV per atom, and most at its highest valences.", "Where empty 5f levels set the gap, that in r²SCAN can be far narrower than a hybrid functional's, and we haven't tested it against measurement.", "With spin–orbit coupling a gap in r²SCAN is usually too narrow, so it needn't be nearer the real one than the gap without."], "structure": {"cell": {"a": 5.205, "c": 14.427}, "sites": [["Cs", "2a", 0, 0, 0], ["Li", "2c", 0, 0.5, 0.25], ["U", "2d", 0, 0.5, 0.75], ["F", "8g", 0.1515, 0.2834, 0.6398], ["F", "8g", 0.1898, 0.7753, 0.1941]], "relaxed_in": "r²SCAN", "starting_structure": "a calculated one, made by putting other elements into a structure from the Materials Project or the Crystallography Open Database and relaxing it with the learned potential PET-OMat"}, "values": {"r²SCAN_gap_without_the_coupling_eV": 3.14, "r²SCAN_gap_with_the_coupling_eV": 2.73, "valence_top_at": "near k = (0.42, 0.44, 0.03)", "conduction_bottom_at": "near k = (0.22, 0.22, 0)", "valence_spin_splitting_meV": 33, "valence_spin_splitting_coefficient_α_eV_Å": 0.14, "conduction_spin_splitting_meV": 14}, "ground_state": {"method": "r²SCAN", "program": "dft", "energy_above_hull_meV_per_atom": 42, "magnetic_order": "none"}, "notes_on_the_results": {"notes": ["Without the coupling, neither edge is a threefold level that lies clear of the other bands, so no split-off energy is given.", "Spins at the valence edge: the band's two branches lie 33 meV apart. The edge lies 0.122 Å⁻¹ from the zone-boundary point k = (0.5, 0.5, 0), where time reversal makes them meet, and 8.3 meV higher than the band there. Near that point they part by 2αk, with a linear coefficient α of 0.14 eV Å roughly along [3 1 0], 0.10 roughly along [1 −3 0], and next to nothing at right angles to both. The spins turn the opposite way to k as k goes round the point, in Dresselhaus's pattern. Their component along any one axis makes up at most 65% of their squared length, with each direction of k weighted by its splitting squared. The points that are equivalent to it, or nearly, have other axes, and over them all the share is 49%. Rashba's pattern makes up 2% of the spins' squared length, with the same weights.", "Spins at the conduction edge: the band's two branches lie 14 meV apart. The edge is a valley away from the k-points at which time reversal makes them meet, so it has no linear coefficient."]}, "run_times": {"this_property": ["r²SCAN+SOC single point with band energies (11 atoms, 75 k-points, with a search for the band edges over many further k-points): 18 s on 16 vCPUs (AMD EPYC)."]}}